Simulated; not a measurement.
{"formula": "Zr6RuSb2", "space_group": "P-62m", "property": "phonon-limited electrical resistivity", "method": {"name": "Harmonic phonons and their coupling to the electrons by linear response in PBEsol, with spin–orbit coupling, and then the Boltzmann equation, whose result our own script scales to the converged plasma energy", "program": "dft", "known_error": "In our tests on 16 heavy metals it gave 0.6 to 1.3 times the measured resistivities, and typically 0.85 times."}, "notes": ["The mesh of phonons stands for a supercell 14 Å wide. The electrons' smearing of 0.4 eV, with which the phonons were calculated, can hide a weak charge-density wave. For the sums over the Fermi surface, the phonons and their coupling were interpolated onto a much denser mesh.", "The resistivity that is given without an axis is the inverse of the conductivity's mean over directions, the mean free path is a mean too, and the plasma energy a root mean square.", "In our tests on 19 superconductors, which were without spin–orbit coupling, λ in PBEsol missed the value inferred from experiment by a factor of 1.4 on average.", "It's in PBEsol since we don't run r²SCAN's linear response with spin–orbit coupling."], "caution": "Some of these results are doubtful; see the notes after them.", "structure": {"cell": {"a": 7.874, "c": 3.649}, "sites": [["Zr", "3f", 0.4045, 0, 0], ["Zr", "3g", 0.7533, 0, 0.5], ["Ru", "1a", 0, 0, 0], ["Sb", "2d", "1/3", "2/3", 0.5]], "relaxed_in": "r²SCAN", "starting_structure": "a calculated one, made by putting other elements into a structure from the Materials Project or the Crystallography Open Database and relaxing it with the learned potential PET-OMat"}, "values": {"resistivity_300K_microohm_cm": 100, "resistivity_by_axis_300K_microohm_cm": {"a": 170, "c": 55}, "resistivity_rise_300K_percent_per_K": 0.35, "resistivity_77K_microohm_cm": 18, "resistivity_of_8nm_wire_along_best_of_three_axes_300K_microohm_cm": 61, "current_weighted_mean_free_path_300K_nm": 1.7, "drude_lifetime_300K_fs": 5.3, "electronic_thermal_conductivity_by_wiedemann_franz_300K_W_per_m_K": 7.3, "plasma_energy_eV": 3.0, "plasma_energy_by_axis_eV": {"a": 2.3, "c": 4.1}, "root_mean_square_fermi_speed_1e6_m_per_s": 0.25, "states_of_both_spins_at_fermi_level_per_eV_per_atom": 1.17, "electron_phonon_coupling_lambda": 0.82, "transport_electron_phonon_coupling": 0.92, "phonon_energy_below_which_half_of_the_transport_coupling_lies_meV": 13, "phonon_energy_below_which_half_of_the_resistivity_at_77K_lies_meV": 11}, "ground_state": {"method": "r²SCAN", "program": "dft", "energy_above_hull_meV_per_atom": 7, "magnetic_order": "none"}, "notes_on_the_results": {"notes": ["The values aren't for the structure given, but for the one to which it relaxes again in PBEsol without spin–orbit coupling, where its volume is 3.2% smaller.", "The density of states is averaged over much less than 0.1 eV, and a mean over that range differs from it.", "In μΩ cm, the resistivity is 1207 times the transport coupling, λ_tr, over the square of the plasma energy in eV, times 0.97 for how fully 300 K excites the phonons, and times 0.86 for the rest: the current favours the states that scatter least, and the bands change within kT of the Fermi level. The rise with temperature and the value at 77 K are by Ziman's formula, which at 77 K lay 10 to 80% above the full Boltzmann equation in our tests.", "The mean free path is so short that a real crystal's resistivity would begin to saturate, below the value given. The wire is a square one along c, the best of three directions at right angles, whose walls scatter every electron diffusely. Wires in other directions may differ: in our two tests on cubic metals, they gave up to 7% more in NiAl, and about twice as much in ReO₃.", "The mean free path isn't scaled to the converged plasma energy, and its convergence with the mesh for the Fermi surface wasn't checked. With an eighth of the points on the mesh for the Fermi surface, the resistivity comes out within 1%, and the wire's differs by 1%. The density of states on the mesh for the Fermi surface is 4% above the converged one, so λ is probably about as much too high. The figure that is given for the states at the Fermi level is the converged one, and not the mesh's. The phonons' own mesh wasn't refined.", "The Fermi level lies on a narrow peak, where the density of states is 25% above its mean over about 0.2 eV either way. The smeared phonons don't feel that peak, and scattering would wash it out, so λ may be too high."]}, "run_times": {"this_property": ["PBEsol single point, 2 runs (9 atoms): 9 s (63 k-points) and 47 s (686 k-points) on 4 vCPUs (Intel Xeon).", "PBEsol relaxation (9 atoms, 250 k-points, 5 steps): 32 s on 4 vCPUs (Intel Xeon).", "PBEsol+SOC DFPT electron–phonon coupling with its ground state, Boltzmann resistivity and Eliashberg equations (9 atoms, 128 k-points, 16-point q-mesh, 3,456-point fine k- and q-mesh): 59 min on 60 vCPUs (Intel Xeon).", "Together these used 59 vCPU-hours."]}}